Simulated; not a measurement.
{"formula": "Ca2Fe2O7", "space_group": "Imma", "property": "phonon spectrum", "method": {"name": "harmonic phonons by finite displacements in r²SCAN+U", "program": "The DFT code for the forces and phonopy 4.13 for the interpolation, with our own scripts for the force constants and sums", "known_error": "In our tests on crystals that r²SCAN makes magnetic metals, the highest optical frequency at Γ, without any longitudinal shift, was typically 4% from the measured one and at worst 19% (12 crystals), but it gave a stable ferromagnet (hcp Co) a large imaginary mode in two programs."}, "notes": ["The force constants are from frozen waves at 6 distinct wavevectors, on a superlattice that is at least 13 Å across.", "Its magnetic state has less symmetry than its space group, as has any distortion that comes with it, which can split modes, and where it makes two kinds of one named point, the softer is listed.", "The electrons are smeared by 0.15 eV, which weakens any anomaly that comes from the Fermi surface.", "The sums over the modes are given whether or not the crystal survives to each temperature, and leave out anharmonicity, thermal expansion, the electrons' part and the spins' part.", "The k-points can move a metal's low modes far: in our tests a denser mesh raised one by half in one metal, and made a large imaginary one real in another.", "An instability that the Fermi surface causes between the calculated wavevectors could be missed, as could a weak one to a uniform strain.", "The Debye temperature is that of a Debye spectrum with the same mean frequency, and can lie far from the usual one, which rests on the sound waves.", "The dispersion's lines are in the reciprocal axes of the conventional cell, and run from Γ up to the wave that doubles the primitive cell. A point with * is interpolated, which is least sure for the lowest branches, and can make a real mode imaginary. The moments make some equivalent directions unlike. Each line is only one of those, and its indices don't say which.", "Wavevectors q are in the reciprocal axes of the conventional cell. After ≡ comes the shortest equivalent one.", "The remaining notes are on the crystal's structure and ground state.", "r²SCAN+U can choose the wrong magnetic order, or give one to a crystal that really has none."], "caution": "Some of these results are doubtful; see the notes after them.", "structure": {"cell": {"a": 6.95, "b": 9.746, "c": 7.17}, "sites": [["Ca", "4a", 0, 0, 0], ["Ca", "4c", 0.25, 0.25, 0.25], ["Fe", "4b", 0, 0, 0.5], ["Fe", "4d", 0.25, 0.25, 0.75], ["O", "4e", 0, 0.25, 0.8482], ["O", "8h", 0, 0.091, 0.2796], ["O", "16j", 0.2032, 0.1192, 0.5666]], "relaxed_in": "r²SCAN+U (U = 2.5 eV on Fe)", "starting_structure": "a guess, made by putting other elements into another crystal's structure, and relaxing or resizing it with learned potentials"}, "values": {"has_imaginary_modes": false, "highest_frequency_cm-1": 659, "optical_frequencies_at_gamma_cm-1": [77, 79, 113, 130, 153, 154, 158, 165, 166, 176, 179, 189, 190, 204, 206, 214, 231, 263, 267, 277, 279, 287, 288, 295, 302, 309, 317, 324, 325, 329, 336, 340, 360, 366, 376, 377, 393, 398, 406, 414, 419, 427, 428, 430, 437, 444, 448, 454, 458, 476, 483, 501, 501, 504, 522, 561, 561, 578, 586, 596, 629, 640, 649], "frequencies_at_zone_boundary_cm-1": {"q = (1/2, 0, 1/2)": [68, 90, 91, 114, 130, 131, 134, 136, 162, 164, 179, 190, 193, 198, 209, 211, 222, 226, 237, 244, 252, 257, 257, 271, 273, 281, 301, 304, 307, 320, 326, 326, 330, 345, 351, 359, 366, 371, 383, 387, 393, 397, 407, 415, 424, 425, 427, 434, 439, 441, 461, 468, 476, 479, 484, 517, 524, 551, 562, 578, 600, 615, 617, 627, 645, 650], "q = (0, 1/2, 1/2)": [72, 88, 99, 109, 116, 121, 141, 144, 149, 157, 166, 172, 174, 179, 204, 214, 221, 226, 231, 240, 243, 266, 273, 276, 279, 296, 300, 313, 313, 320, 322, 327, 339, 341, 353, 364, 369, 370, 375, 388, 400, 403, 408, 413, 420, 421, 426, 430, 431, 442, 455, 470, 470, 492, 499, 505, 507, 535, 547, 555, 588, 623, 630, 635, 638, 649], "q = (0, 0, 1) ≡ (0, 1, 0)": [84, 90, 114, 128, 128, 130, 137, 155, 164, 164, 175, 190, 191, 196, 205, 206, 216, 235, 237, 238, 255, 256, 256, 261, 287, 291, 296, 305, 305, 307, 319, 335, 338, 350, 352, 369, 370, 378, 388, 389, 399, 402, 406, 407, 416, 426, 432, 432, 438, 438, 464, 475, 476, 495, 495, 526, 530, 548, 549, 558, 585, 599, 626, 628, 635, 655], "q = (1/2, 1/2, 0)": [85, 85, 106, 106, 114, 114, 138, 138, 159, 159, 186, 186, 191, 191, 207, 207, 218, 218, 235, 235, 244, 244, 272, 272, 280, 280, 294, 294, 314, 314, 325, 325, 338, 338, 355, 355, 361, 361, 388, 388, 400, 400, 413, 413, 420, 420, 435, 435, 447, 447, 458, 458, 480, 480, 507, 507, 534, 534, 582, 582, 590, 590, 604, 604, 638, 638]}, "dispersion_cm-1": {"(ζ, 0, 0)": {"ζ = 0": [0, 0, 0, 77, 79, 113, 130, 153, 154, 158, 165, 166, 176, 179, 189, 190, 204, 206, 214, 231, 263, 267, 277, 279, 287, 288, 295, 302, 309, 317, 324, 325, 329, 336, 340, 360, 366, 376, 377, 393, 398, 406, 414, 419, 427, 428, 430, 437, 444, 448, 454, 458, 476, 483, 501, 501, 504, 522, 561, 561, 578, 586, 596, 629, 640, 649], "ζ = 1/2*": [79, 97, 100, 102, 111, 131, 135, 141, 152, 168, 180, 181, 186, 191, 210, 214, 219, 221, 231, 242, 250, 260, 267, 271, 273, 277, 288, 305, 312, 316, 322, 326, 340, 346, 351, 351, 357, 378, 379, 391, 391, 397, 406, 415, 423, 424, 426, 441, 446, 449, 452, 466, 480, 494, 512, 524, 526, 551, 556, 575, 585, 597, 608, 618, 632, 658], "ζ = 1": [84, 90, 114, 128, 128, 130, 137, 155, 164, 164, 175, 190, 191, 196, 205, 206, 216, 235, 237, 238, 255, 256, 256, 261, 287, 291, 296, 305, 305, 307, 319, 335, 338, 350, 352, 369, 370, 378, 388, 389, 399, 402, 406, 407, 416, 426, 432, 432, 438, 438, 464, 475, 476, 495, 495, 526, 530, 548, 549, 558, 585, 599, 626, 628, 635, 655]}, "(0, ζ, 0)": {"ζ = 0": [0, 0, 0, 77, 79, 113, 130, 153, 154, 158, 165, 166, 176, 179, 189, 190, 204, 206, 214, 231, 263, 267, 277, 279, 287, 288, 295, 302, 309, 317, 324, 325, 329, 336, 340, 360, 366, 376, 377, 393, 398, 406, 414, 419, 427, 428, 430, 437, 444, 448, 454, 458, 476, 483, 501, 501, 504, 522, 561, 561, 578, 586, 596, 629, 640, 649], "ζ = 1/2*": [66, 77, 83, 98, 120, 130, 138, 142, 146, 155, 169, 171, 182, 188, 201, 203, 213, 220, 229, 240, 252, 257, 265, 272, 283, 294, 302, 302, 309, 313, 325, 337, 343, 345, 348, 359, 360, 367, 385, 390, 399, 401, 410, 411, 416, 422, 427, 440, 441, 444, 457, 471, 478, 496, 500, 505, 522, 538, 542, 573, 589, 595, 605, 627, 641, 644], "ζ = 1": [84, 90, 114, 128, 128, 130, 137, 155, 164, 164, 175, 190, 191, 196, 205, 206, 216, 235, 237, 238, 255, 256, 256, 261, 287, 291, 296, 305, 305, 307, 319, 335, 338, 350, 352, 369, 370, 378, 388, 389, 399, 402, 406, 407, 416, 426, 432, 432, 438, 438, 464, 475, 476, 495, 495, 526, 530, 548, 549, 558, 585, 599, 626, 628, 635, 655]}, "(0, 0, ζ)": {"ζ = 0": [0, 0, 0, 77, 79, 113, 130, 153, 154, 158, 165, 166, 176, 179, 189, 190, 204, 206, 214, 231, 263, 267, 277, 279, 287, 288, 295, 302, 309, 317, 324, 325, 329, 336, 340, 360, 366, 376, 377, 393, 398, 406, 414, 419, 427, 428, 430, 437, 444, 448, 454, 458, 476, 483, 501, 501, 504, 522, 561, 561, 578, 586, 596, 629, 640, 649], "ζ = 1/2*": [75, 90, 90, 95, 114, 135, 142, 144, 148, 152, 167, 171, 179, 184, 199, 213, 215, 226, 228, 247, 260, 266, 271, 276, 286, 290, 291, 306, 307, 318, 334, 337, 339, 347, 348, 359, 361, 374, 379, 389, 394, 401, 404, 412, 422, 423, 425, 429, 430, 441, 455, 472, 472, 488, 503, 508, 515, 538, 549, 556, 572, 613, 630, 634, 648, 652], "ζ = 1": [84, 90, 114, 128, 128, 130, 137, 155, 164, 164, 175, 190, 191, 196, 205, 206, 216, 235, 237, 238, 255, 256, 256, 261, 287, 291, 296, 305, 305, 307, 319, 335, 338, 350, 352, 369, 370, 378, 388, 389, 399, 402, 406, 407, 416, 426, 432, 432, 438, 438, 464, 475, 476, 495, 495, 526, 530, 548, 549, 558, 585, 599, 626, 628, 635, 655]}}, "density_of_states": {"bin_width_cm-1": 40, "percent_of_modes": [0, 2, 6, 7, 8, 7, 8, 8, 9, 8, 11, 6, 5, 4, 4, 5, 2]}, "mean_frequency_cm-1": 343, "mean_frequency_by_element_cm-1": {"Ca": 203, "Fe": 300, "O": 396}, "debye_temperature_of_the_mean_frequency_K": 659, "widest_gap_cm-1": 0, "zero_point_energy_meV_per_atom": 63.9, "vibrational_free_energy_meV_per_atom": {"50 K": 64, "100 K": 63, "200 K": 55, "298 K": 40, "600 K": -44, "1000 K": -211}, "vibrational_entropy_J_per_K_mol_atoms": {"50 K": 0.8, "100 K": 3.7, "200 K": 11.5, "298 K": 18.5, "600 K": 33.7, "1000 K": 45.9}, "isochoric_heat_capacity_J_per_K_mol_atoms": {"50 K": 2.1, "100 K": 7.1, "200 K": 15.4, "298 K": 19.5, "600 K": 23.4, "1000 K": 24.3}, "isochoric_specific_heat_at_298_K_J_per_g_K": 0.707, "mean_on_site_force_constant_N_per_m": {"Ca": 122, "Fe": 352, "O": 167}, "rms_displacement_along_one_axis_at_298_K_Å": {"Ca": 0.097, "Fe": 0.059, "O": 0.081}, "rms_displacement_along_one_axis_at_0_K_Å": {"Ca": 0.052, "Fe": 0.036, "O": 0.057}, "rms_displacement_by_axis_at_298_K_Å": {"Ca": {"a": 0.076, "b": 0.091, "c": 0.12}, "Fe": {"a": 0.059, "b": 0.058, "c": 0.058}, "O": {"a": 0.078, "b": 0.085, "c": 0.081}}}, "ground_state": {"method": "r²SCAN+U", "program": "dft", "energy_above_hull_meV_per_atom": 135, "magnetic_order": "antiferromagnetic", "kind_of_order_is_decided_in_this_method": false}, "notes_on_the_results": {"notes": ["The zone's boundary is listed only where a wave doubles the cell. The softest mode there has 75% of its kinetic energy on Ca and 24% on O. Ca moves furthest.", "The spectrum has no gap wider than 6 cm⁻¹.", "It's calculated as a metal, without LO–TO splitting, so if the real crystal has a gap, the top of each band of modes may be too low.", "The forces are those of its calculated antiferromagnetic order at 0 K.", "The remaining notes are on the crystal's structure and ground state.", "The magnetic order is undecided, since the lowest states are too close to rank with confidence.", "In its magnetic order, a distortion shifts atoms by up to 0.02 Å, which is averaged out in the structure that is given.", "The crystal comes out as a metal with its U, which suits insulators: a U favours moments, and an order of charges or orbitals that would open a gap can be missed."]}, "run_times": {"this_property": ["r²SCAN+U single point, 165 runs (spin-polarised): from 29 s (22 atoms, 192 k-points) to 2.6 min (44 atoms, 96 k-points) on 16 vCPUs (AMD EPYC), summing to 4.9 h.", "phonopy, phonon spectrum and thermal properties from given force constants (22 atoms): 2 s on 4 vCPUs (AMD EPYC).", "phonopy, phonon density of states from given force constants (22 atoms): 2 s on 4 vCPUs (AMD EPYC).", "phonopy, phonon dispersion from given force constants (22 atoms): 2 s on 4 vCPUs (AMD EPYC).", "Together these used 78 vCPU-hours."]}}